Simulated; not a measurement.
{"formula": "Fe2O2(TeO3)", "space_group": "P2_1/c", "property": "surface energy and band edges", "of": {"face": "(0 0 1)", "termination": "O, with O at 0.51 Å and Fe at 0.82 Å beneath it as cut"}, "method": {"name": "r²SCAN+U (U = 2.5 eV on Fe) on a slab, with HSE06 for the band edges that are marked so", "program": "dft", "known_error": "Magnets with a gap are untested, and on ten faces of other crystals ionisation energies were on average 0.8 eV too low in r²SCAN and 0.4 eV off in HSE06, and up to 1.7 and 1.1 too low. No slab in those tests had a U."}, "notes": ["The slab was started in the crystal's magnetic order, and no other was tried at the face.", "The band edges are the crystal's own, and leave out the face's states in the gap.", "The moments are sizes, for each element's outermost atoms, however deep those lie. Each is within a sphere whose radius is about 0.4 of its atom's shortest bond, so a change in that bond at the face changes the value by that alone.", "The cut breaks 15.7 Fe–O (1.99 to 2.09 Å) bonds per nm², for the two new faces together.", "With a U, the d or f electrons at a face may have several states, and no other was sought.", "The slab is bare and stoichiometric. A learned potential (PET-OMat) chose its cut and starting positions, from which r²SCAN+U relaxed it, with its middle held. A reconstruction may have been missed.", "The values leave out spin–orbit coupling.", "The remaining notes are on the crystal's structure and ground state.", "In our tests on oxides, the gap in r²SCAN with a U missed measured ones by 0.5 eV on average, and was about as often too wide as too narrow.", "r²SCAN+U can choose the wrong magnetic order, or give one to a crystal that really has none."], "structure": {"cell": {"a": 7.699, "b": 4.955, "c": 10.878, "beta": 103.07}, "sites": [["Fe", "4e", 0.0322, 0.0634, 0.3675], ["Fe", "4e", 0.1838, 0.04, 0.0928], ["Te", "4e", 0.3582, 0.5513, 0.3359], ["O", "4e", 0.0519, 0.7505, 0.4847], ["O", "4e", 0.0945, 0.625, 0.7308], ["O", "4e", 0.2321, 0.1056, 0.6851], ["O", "4e", 0.2594, 0.2078, 0.9362], ["O", "4e", 0.4233, 0.6293, 0.6576]], "relaxed_in": "r²SCAN+U (U = 2.5 eV on Fe)", "starting_structure": "a calculated one from the Materials Project", "slab": {"atoms": 64, "thickness_A": 21.2, "surface_cell": {"a": 4.96, "b": 7.7, "gamma": 90.0}}}, "values": {"surface_energy_J_per_m2": 1.01, "ionisation_energy_eV": 7.18, "electron_affinity_eV": 4.73, "ionisation_energy_hse06_eV": 7.85, "electron_affinity_hse06_eV": 4.44, "gap_at_face_eV": 2.24, "filled_surface_states_above_valence_top_eV": 0.21, "tensile_surface_stress_averaged_over_directions_N_per_m": 0.0, "outer_atoms_move_out_from_slab_middle_A": {"O": -0.05}, "moment_within_spheres_of_topmost_atoms_μB": {"Fe": 3.7}, "their_moment_within_spheres_in_the_crystal_μB": {"Fe": 3.95}}, "ground_state": {"method": "r²SCAN+U", "program": "dft", "energy_above_hull_meV_per_atom": 1, "magnetic_order": "antiferromagnetic"}, "run_times": {"this_property": ["The learned potential PET-OMat, first guess at the structure, which DFT may not use (32 atoms): 11 s on 4 vCPUs (AMD EPYC).", "The learned potential PET-OMat, screening and relaxations of candidate slabs, 4 runs: from 90 s (at most 96 atoms, 1 face) to 8.8 min (at most 96 atoms, 12 faces) on 16 vCPUs (AMD EPYC), summing to 18 min.", "r²SCAN+U relaxation in a fixed cell, 7 runs (spin-polarised, cell with vacuum): from 57 s (32 atoms, 12 k-points, 8 steps) to 4.4 min (96 atoms, 8 k-points, 8 steps) on 16 vCPUs (AMD EPYC), summing to 17 min.", "r²SCAN+U single point, 13 runs (spin-polarised): from 19 s (32 atoms, 6 k-points, cell with vacuum) to 2.4 min (96 atoms, 10 k-points, cell with vacuum) on 16 vCPUs (AMD EPYC), summing to 12 min.", "r²SCAN+U single point with band energies, 4 runs (spin-polarised): from 14 s (32 atoms, 18 k-points, bands at 1 k-point) to 5.5 min (96 atoms, 10 k-points, bands at 22 k-points, cell with vacuum) on 16 vCPUs (AMD EPYC), summing to 14 min.", "HSE06 single point with band energies (32 atoms, 18 k-points, bands at 5 k-points, spin-polarised): 1.7 min on 16 vCPUs (AMD EPYC).", "HSE06 single point, 3 runs (6 k-points, spin-polarised, cell with vacuum): from 85 s (32 atoms) to 5.5 min (64 atoms) on 16 vCPUs (AMD EPYC), summing to 11 min.", "Together these used 20 vCPU-hours.", "These runs were for 4 cuts of its faces together."]}}